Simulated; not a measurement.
{"formula": "RbBiHgF6", "space_group": "P312", "property": "band gap", "method": {"name": "HSE06, without phonons or spin–orbit coupling, but for the values that name the coupling", "program": "dft", "known_error": "In our tests on 56 compounds of Tl, Pb or Bi, HSE06 without spin–orbit coupling missed the measured gap by 0.5 eV on average, and was usually too wide."}, "notes": ["HSE06's band edges were sought on its k-mesh, at points where the ground state's bands lie at or near their edges, and where its own levels pointed to a narrower gap. So a place that symmetry doesn't fix is usually taken from those bands, and is only rough.", "The change that spin–orbit coupling makes to the gap is from HSE06 made self-consistent with it.", "In our tests on 16 gaps under 4 eV, HSE06 with the coupling was 0.2 eV narrower than measured on average, and it can be 1 eV narrower in an ionic crystal.", "Coordinates of k are in the reciprocal axes of the conventional cell."], "values": {"band_gap_eV": 4.94, "gap_type": "indirect, but nearly direct", "valence_top_at": "K", "conduction_bottom_at": "M", "least_direct_gap_eV": 4.97, "least_direct_gap_at": "near k = (0.35, 0.3, 0.04)", "band_gap_with_spin_orbit_eV": 4.73, "gap_type_with_spin_orbit": "direct, or nearly so", "least_direct_gap_with_spin_orbit_eV": 4.73}, "structure": {"cell": {"a": 6.251, "c": 5.611}, "sites": [["Rb", "1a", 0, 0, 0], ["Bi", "1d", "1/3", "2/3", 0.5], ["Hg", "1f", "2/3", "1/3", 0.5], ["F", "6l", 0.0061, 0.376, 0.7088]], "relaxed_in": "r²SCAN", "starting_structure": "a calculated one from the Alexandria database"}, "ground_state": {"method": "r²SCAN", "program": "dft", "energy_above_hull_meV_per_atom": 79, "band_gap_eV": 3.84, "band_gap_with_spin_orbit_eV": 3.68, "magnetic_order": "none"}, "run_times": {"this_property": ["HSE06 single point with band energies, 2 runs (9 atoms): 31 s (3×3×3 k-mesh, bands at 3 k-points) and 32 s (36 k-points, bands at 5 k-points) on 16 vCPUs (Intel Xeon).", "HSE06+SOC single point with band energies (9 atoms, 3×3×3 k-mesh, bands at 3 k-points): 2.6 min on 16 vCPUs (Intel Xeon).", "Together these used 59 vCPU-minutes."]}}